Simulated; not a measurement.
{"material": "amorphous SiO₂/largely crystalline HfO₂ with an oxide layer of 50% Tl and 50% Y", "family": "dipole layers between amorphous silica and largely crystalline hafnia", "design": {"dopant": "Y", "codopant": "Tl", "share": 50}, "added_cations_1e14_per_cm2": {"Tl": 3.63, "Y": 3.63}, "method": "Learned potentials made this structure. NEP89 quenched the two films, and PET-MAD relaxed them, and then, with every mass set to 25 u, melted the middle of the stack at 5000 K, held it at 3200 K for 4.5 ps, cooled it to 1400 K in 9 ps and then to 100 K, and relaxed it. r²SCAN at 500 eV (PAW, Γ point, dipole correction) then relaxed it for up to 12 steps, towards 0.12 eV/Å. Atoms tagged 0 stayed where the potentials put them, and those tagged 2 moved as one body. The undoped stacks' and crystalline oxides' values were calculated beforehand in the DFT code, with the same PAW files. A threshold shift is the vacuum step of a blank, which is the same stack with a layer of HfO₂, less this stack's.", "check_against_measurements": "This method missed its check: for six elements, differences between mean shifts were 0.32 V off, where 0.25 was allowed and predicting no change gives 0.44. That supports a large change's direction, and not its size. The other quantities are unchecked. No measured shift was compared for Tl. Measured with Y alone, in other stacks: −0.14 V for 0.1 nm of its oxide, and −0.22 V for 0.7 nm (Zheng et al., IEEE Transactions on Electron Devices, 2022).", "limits": "There is no silicon channel, gate metal or fixed charge, and the layer was put at the interface by hand. The potentials have no explicit long-range electrostatics. PET-MAD's energies favour large dipoles more than r²SCAN's do, so it probably exaggerates differences between layers. The slab's free faces can set its gap. The melt's height is fixed by an assumed volume for each oxide, which the added thickness mostly repeats.", "note": "This is one small glass. Its step scatters from glass to glass by 0.6 to 1.2 V, depending on the layer, so only the mean of many is a prediction. A state's shares are as the DFT code divides it among the atoms, and another division would give other shares.", "zero_of_the_shifts": "The blank only adds HfO₂ to HfO₂, which should shift nothing, yet its vacuum step lies 0.26 ± 0.05 V from that of the stack with no layer, for an unknown cause. So the zero of these shifts is unsure by about that much, and those from the blank were mostly more negative than the measured ones.", "threshold_shift_of_all_cells_V": {"mean": -0.823, "standard_error": 0.08, "cells": 124, "mean_from_the_stack_with_no_layer": -0.56}, "r2SCAN": {"vacuum_step_hafnia_less_silica_eV": -0.863, "slab_gap_eV": 3.342, "highest_filled_state_shares": {"Si": 0.0, "O": 0.67, "Hf": 0.03, "Tl": 0.28, "Y": 0.02}, "lowest_empty_state_shares": {"Si": 0.01, "O": 0.34, "Hf": 0.01, "Tl": 0.6, "Y": 0.04}, "threshold_shift_V": -0.61, "largest_force_left_eV_per_angstrom": 0.131, "dopants": {"Tl": {"effective_coordination_number": 3.72, "oxygen_bond_angstrom": 2.678, "share_of_its_oxygens_on_Si": 0.35, "share_of_its_oxygens_on_Hf": 0.59}, "Y": {"effective_coordination_number": 4.52, "oxygen_bond_angstrom": 2.196, "share_of_its_oxygens_on_Si": 0.57, "share_of_its_oxygens_on_Hf": 0.36}}, "Si_O_Si_bridges": 43, "oxygens_on_one_Si": 10, "O_O_bonds": 0}, "structure_from_the_learned_potentials": {"cell_angstrom": [10.5, 10.5, 29.0], "elements": "Si Si O O O O O Si O O Si O O O Si O O O Si O O Si Si O O O O Si O O O O Si O Si O Si O Si O O O O O Si O Si Si Si O O Si Si O O O O O O Si O O O O O Si O Si Si O Si O O O O Hf O Hf Hf Hf O O O O O O Hf Hf Hf O O O Hf Hf Hf O O O O O Hf O O O O Hf Hf O O Hf O Hf O O O Hf Hf O O O Hf Hf O O Hf O Hf Hf O Hf O Hf O O O O O O O O O O O O Tl O Tl Y O Y Y O O O O Tl O O Tl Y", "tags": "0001110101000000110010010001101100011110110111111000000001011011000101102221221221121121121221121121222211112222121212121211112221221111111122221111111111111111", "positions_angstrom": [[7.484, 8.54, 6.084], [7.099, 0.85, 6.073], [1.597, 6.34, 5.742], [5.576, 0.522, 12.11], [5.409, 4.689, 12.008], [0.894, 1.825, 15.548], [4.735, 9.194, 8.751], [2.42, 7.482, 11.002], [6.748, 2.186, 5.207], [0.551, 0.58, 10.717], [2.865, 2.581, 6.21], [6.34, 3.605, 7.317], [8.898, 7.745, 6.131], [1.711, 3.65, 5.773], [1.023, 4.974, 6.384], [5.766, 0.5, 6.973], [2.849, 4.549, 12.586], [8.005, 4.568, 11.801], [5.43, 6.338, 5.848], [4.28, 2.982, 5.569], [6.584, 2.553, 10.875], [6.027, 9.98, 8.223], [9.657, 0.68, 7.903], [9.916, 2.84, 11.196], [5.428, 6.012, 7.463], [2.886, 7.628, 7.699], [1.308, 4.886, 7.986], [3.893, 4.982, 11.46], [1.448, 6.449, 10.24], [9.919, 5.189, 6.192], [6.474, 0.334, 9.518], [10.313, 4.985, 12.588], [6.574, 5.019, 8.1], [10.076, 2.051, 8.698], [5.82, 3.424, 5.776], [1.796, 2.722, 10.082], [5.685, 1.193, 10.66], [7.976, 6.09, 15.619], [2.07, 7.737, 16.53], [6.456, 7.503, 5.418], [4.23, 1.653, 10.033], [9.864, 5.04, 9.864], [7.07, 8.876, 7.633], [2.686, 6.816, 15.375], [6.611, 4.134, 11.083], [6.534, 4.897, 9.675], [9.577, 4.414, 11.321], [0.319, 8.652, 12.879], [9.705, 10.112, 10.639], [3.097, 2.569, 7.809], [2.08, 8.963, 5.613], [1.762, 10.338, 6.443], [2.645, 7.499, 6.094], [8.332, 1.097, 7.093], [2.472, 10.2, 7.887], [7.482, 9.965, 5.273], [10.321, 6.966, 8.143], [2.608, 8.794, 10.12], [4.007, 6.961, 5.405], [0.532, 5.84, 9.073], [10.178, 7.415, 13.687], [2.395, 1.121, 5.689], [9.446, 10.01, 9.024], [3.785, 4.242, 9.989], [0.201, 0.15, 6.773], [9.241, 6.435, 7.021], [7.943, 5.784, 7.713], [0.339, 2.069, 10.127], [3.154, 8.936, 8.621], [1.838, 7.965, 12.468], [3.264, 2.8, 9.407], [5.884, 4.93, 5.12], [5.526, 3.928, 21.863], [5.529, 7.428, 21.856], [8.054, 0.434, 22.057], [0.142, 7.245, 19.472], [8.051, 7.433, 22.054], [4.27, 0.428, 23.44], [5.67, 0.361, 19.681], [9.52, 3.93, 23.452], [2.8, 7.425, 22.047], [1.608, 6.997, 17.952], [4.42, 9.071, 19.69], [0.279, 0.441, 21.859], [8.525, 0.252, 11.451], [9.596, 9.149, 19.661], [4.271, 3.926, 23.446], [0.822, 3.576, 16.47], [0.363, 10.467, 16.055], [5.56, 2.18, 23.82], [6.619, 5.707, 20.295], [0.276, 3.928, 21.869], [9.52, 7.431, 23.441], [2.901, 9.871, 18.675], [8.214, 5.599, 17.611], [3.12, 2.174, 23.875], [1.584, 9.268, 20.134], [0.402, 4.792, 15.029], [0.312, 9.183, 23.803], [9.065, 10.015, 16.652], [1.688, 9.179, 22.336], [0.278, 7.427, 21.859], [2.804, 0.431, 22.05], [3.121, 9.176, 23.861], [9.301, 1.964, 19.464], [0.117, 0.504, 19.788], [2.7, 5.083, 18.647], [6.861, 7.467, 18.087], [8.37, 5.686, 23.874], [9.523, 0.432, 23.444], [5.531, 0.438, 21.861], [1.684, 2.178, 22.349], [1.06, 0.264, 17.949], [5.559, 9.179, 23.808], [6.634, 4.407, 17.935], [6.936, 5.681, 22.346], [10.25, 3.637, 19.899], [8.051, 3.931, 22.066], [2.681, 4.367, 16.719], [3.121, 5.681, 23.872], [5.598, 7.408, 19.681], [6.938, 9.183, 22.344], [3.856, 3.707, 19.399], [9.276, 4.031, 16.854], [8.062, 9.08, 18.37], [6.505, 2.189, 20.183], [4.269, 7.426, 23.436], [1.684, 5.675, 22.348], [8.373, 9.182, 23.872], [5.728, 3.975, 19.678], [0.31, 5.683, 23.82], [6.936, 2.182, 22.351], [0.737, 8.489, 15.979], [10.188, 8.748, 11.376], [6.907, 9.138, 20.204], [1.252, 2.128, 20.312], [1.481, 5.765, 20.218], [4.298, 6.288, 18.745], [6.79, 0.08, 18.082], [9.359, 7.434, 17.724], [8.372, 2.181, 23.88], [5.56, 5.68, 23.812], [0.312, 2.178, 23.823], [2.8, 3.927, 22.063], [7.104, 2.12, 16.596], [0.308, 9.975, 13.82], [4.74, 5.18, 15.72], [8.834, 4.455, 14.363], [0.971, 3.87, 18.436], [7.509, 0.661, 13.208], [1.528, 5.918, 13.685], [3.769, 6.629, 11.287], [7.423, 9.296, 14.361], [3.094, 8.944, 16.929], [9.421, 5.528, 19.429], [2.112, 1.685, 13.022], [4.03, 0.937, 18.746], [8.048, 2.512, 14.187], [5.142, 8.68, 14.23], [8.901, 8.046, 15.338]]}, "structure_after_r2SCAN": {"cell_angstrom": [10.5, 10.5, 29.0], "elements": "Si Si O O O O O Si O O Si O O O Si O O O Si O O Si Si O O O O Si O O O O Si O Si O Si O Si O O O O O Si O Si Si Si O O Si Si O O O O O O Si O O O O O Si O Si Si O Si O O O O Hf O Hf Hf Hf O O O O O O Hf Hf Hf O O O Hf Hf Hf O O O O O Hf O O O O Hf Hf O O Hf O Hf O O O Hf Hf O O O Hf Hf O O Hf O Hf Hf O Hf O Hf O O O O O O O O O O O O Tl O Tl Y O Y Y O O O O Tl O O Tl Y", "tags": "0001110101000000110010010001101100011110110111111000000001011011000101102221221221121121121221121121222211112222121212121211112221221111111122221111111111111111", "positions_angstrom": [[7.484, 8.54, 6.084], [7.099, 0.85, 6.073], [1.597, 6.34, 5.742], [5.569, 0.353, 12.057], [5.407, 4.687, 11.976], [1.184, 1.151, 15.799], [4.735, 9.194, 8.751], [2.47, 7.414, 10.961], [6.748, 2.186, 5.207], [0.576, 0.563, 10.704], [2.865, 2.581, 6.21], [6.34, 3.605, 7.317], [8.898, 7.745, 6.131], [1.711, 3.65, 5.773], [1.023, 4.974, 6.384], [5.766, 0.5, 6.973], [2.821, 4.591, 12.391], [7.983, 4.46, 11.793], [5.43, 6.338, 5.848], [4.28, 2.982, 5.569], [6.508, 2.495, 10.915], [6.027, 9.98, 8.223], [9.657, 0.68, 7.903], [9.922, 2.797, 11.191], [5.428, 6.012, 7.463], [2.886, 7.628, 7.699], [1.308, 4.886, 7.986], [3.932, 4.985, 11.337], [1.472, 6.409, 10.21], [9.919, 5.189, 6.192], [6.494, 0.328, 9.505], [10.249, 4.88, 12.646], [6.574, 5.019, 8.1], [10.076, 2.051, 8.698], [5.82, 3.424, 5.776], [1.801, 2.729, 10.066], [5.652, 1.125, 10.656], [8.249, 5.641, 15.668], [2.195, 7.124, 16.567], [6.456, 7.503, 5.418], [4.198, 1.571, 10.022], [9.862, 5.036, 9.9], [7.07, 8.876, 7.633], [2.823, 6.211, 15.417], [6.596, 4.077, 11.074], [6.562, 4.848, 9.666], [9.55, 4.365, 11.34], [0.408, 8.446, 12.864], [9.771, 10.053, 10.64], [3.097, 2.569, 7.809], [2.08, 8.963, 5.613], [1.762, 10.338, 6.443], [2.645, 7.499, 6.094], [8.332, 1.097, 7.093], [2.472, 10.2, 7.887], [7.482, 9.965, 5.273], [10.321, 6.966, 8.143], [2.604, 8.77, 10.122], [4.007, 6.961, 5.405], [0.517, 5.821, 9.075], [10.183, 7.212, 13.588], [2.395, 1.121, 5.689], [9.472, 9.998, 9.023], [3.863, 4.191, 9.9], [0.201, 0.15, 6.773], [9.241, 6.435, 7.021], [7.943, 5.784, 7.713], [0.358, 2.054, 10.122], [3.154, 8.936, 8.621], [1.922, 7.764, 12.473], [3.272, 2.755, 9.403], [5.884, 4.93, 5.12], [5.718, 3.178, 21.941], [5.72, 6.679, 21.934], [8.245, -0.315, 22.135], [0.399, 6.633, 19.594], [8.242, 6.683, 22.132], [4.461, -0.322, 23.518], [5.818, -0.383, 19.757], [9.711, 3.181, 23.53], [2.991, 6.675, 22.125], [1.817, 6.386, 18.013], [4.588, 8.328, 19.757], [0.47, -0.309, 21.936], [8.571, 0.106, 11.487], [9.737, 8.541, 19.83], [4.462, 3.176, 23.523], [1.171, 3.001, 16.428], [0.583, 9.788, 16.177], [5.751, 1.43, 23.898], [6.788, 4.986, 20.373], [0.467, 3.179, 21.947], [9.711, 6.682, 23.519], [3.051, 9.132, 18.776], [8.51, 5.056, 17.671], [3.312, 1.424, 23.952], [1.74, 8.436, 20.213], [0.844, 3.825, 14.668], [0.503, 8.433, 23.881], [9.24, 9.351, 16.71], [1.879, 8.429, 22.414], [0.469, 6.677, 21.936], [2.995, -0.318, 22.127], [3.312, 8.426, 23.939], [9.542, 1.374, 19.47], [0.258, -0.138, 19.883], [2.962, 4.435, 18.681], [7.107, 6.753, 18.164], [8.561, 4.936, 23.951], [9.714, -0.318, 23.521], [5.722, -0.311, 21.939], [1.875, 1.429, 22.426], [1.195, -0.497, 18.098], [5.751, 8.43, 23.885], [7.052, 3.702, 18.041], [7.127, 4.931, 22.423], [10.576, 3.014, 19.934], [8.243, 3.182, 22.144], [2.982, 3.814, 16.743], [3.313, 4.931, 23.949], [5.798, 6.684, 19.74], [7.13, 8.433, 22.422], [4.177, 3.099, 19.402], [9.692, 3.652, 16.724], [8.267, 8.39, 18.488], [6.723, 1.414, 20.255], [4.46, 6.676, 23.513], [1.875, 4.926, 22.426], [8.564, 8.432, 23.95], [6.048, 3.224, 19.728], [0.501, 4.933, 23.897], [7.127, 1.432, 22.428], [0.842, 7.798, 15.947], [10.323, 8.697, 11.36], [7.075, 8.388, 20.278], [1.478, 1.404, 20.385], [1.693, 5.018, 20.272], [4.503, 5.716, 18.643], [6.938, -0.653, 18.16], [9.636, 6.837, 17.936], [8.563, 1.431, 23.957], [5.751, 4.93, 23.89], [0.503, 1.428, 23.9], [2.992, 3.178, 22.141], [7.835, 1.432, 16.899], [0.462, 9.668, 13.928], [4.997, 4.92, 15.885], [9.093, 3.949, 14.472], [1.265, 3.173, 18.43], [7.464, 0.39, 13.215], [1.525, 5.629, 13.711], [3.877, 6.619, 11.083], [7.393, 8.924, 14.2], [3.16, 8.393, 16.932], [9.665, 4.829, 19.48], [1.847, 1.57, 13.193], [4.153, 0.21, 18.894], [8.116, 2.134, 14.242], [5.174, 8.283, 13.581], [8.823, 7.673, 15.196]]}, "run_times": ["melt and quench of 2 cells with the learned potential PET-MAD, 64 runs (160 atoms): 2,143 to 5,660 s each on 4 vCPUs (AMD EPYC, Intel Xeon).", "r²SCAN relaxation, 124 runs (160 atoms): 97 to 1,588 s each on 16 vCPUs (AMD EPYC, Intel Xeon).", "HSE06 single point, 4 runs (160 atoms): 531 to 1,010 s each on 16 vCPUs (AMD EPYC, Intel Xeon)."]}